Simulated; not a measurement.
{"formula": "Eu2Ir2O7", "space_group": "Fd-3m", "property": "plasma frequency and Fermi velocity", "method": {"name": "r²SCAN", "program": "The DFT code and BoltzTraP2 26.3.1", "known_error": "In our tests on 28 metals, its plasma frequencies missed the measured ones by 13% in the median and were mostly too high, most of all in the magnets Fe and FeSn, at 1.7 and 2.6 times the measured."}, "notes": ["BoltzTraP2 interpolated the bands from 1240 irreducible k-points. The sums over the Fermi surface are at 300 K, without spin–orbit coupling. The plasma frequency is Drude's, unscreened. All electrons are taken to have one mean free path λ, which isn't calculated. Correlations that make electrons heavier are left out.", "r²SCAN puts europium's filled 4f states too high, so the real crystal may be a semiconductor, with no Fermi surface.", "These are the figures of the magnetic order that is given, and can change much with that order.", "The remaining notes are on the crystal's structure and ground state.", "r²SCAN can make the volume of a compound of divalent Eu 5% too small. It also binds trivalent Eu too weakly, by about 0.6 eV for each Eu atom beyond its usual error, in our test against measurement.", "r²SCAN can choose the wrong magnetic order in a metal."], "caution": "The crystal's structure or ground state is in some doubt; see the notes after the results.", "values": {"plasma_frequency_eV": 1.2, "rms_fermi_velocity_1e5_m_per_s": 0.72, "resistivity_times_mean_free_path_1e-16_ohm_m2": 41.1, "spin_polarisation_of_current_percent": -53}, "structure": {"origin_choice": 2, "cell": {"a": 10.294}, "sites": [["Eu", "16c", 0, 0, 0], ["Ir", "16d", 0.5, 0.5, 0.5], ["O", "8a", 0.125, 0.125, 0.125], ["O", "48f", 0.4203, 0.125, 0.125]], "relaxed_in": "r²SCAN", "starting_structure": "a calculated one from the Materials Project"}, "ground_state": {"method": "r²SCAN", "program": "dft", "energy_above_hull_meV_per_atom": 0, "magnetic_order": "ferromagnetic"}, "notes_on_the_results": {"notes": ["The mean plasma frequency is 0.58 eV for the majority spin and 1.05 eV for the minority spin, which add in squares. In these sums the two spins have 1.21 and 0.12 states per eV and atom, with root-mean-square velocities of 0.36 and 2.11 × 10⁵ m/s. With one relaxation time, the current's spin polarisation is 53%, in favour of the minority spin.", "The remaining notes are on the crystal's structure and ground state.", "Its Eu has a moment of about 6 μB, which marks it as trivalent, or nearly so. The real trivalent ion has no moment in its ground state, since its orbital moment, which is left out here, cancels its spin. r²SCAN also puts its one empty majority-spin 4f level at or just above the Fermi level, which closes any real gap or makes it far too narrow.", "r²SCAN puts europium's filled 4f states too high, which often closes a gap, and then makes its magnetic order unreliable. In that functional the crystal's electrons nearly fill whole bands, so the real one may well be a semiconductor."]}, "run_times": {"this_property": ["r²SCAN single point with band energies, 20 runs (22 atoms, 432 k-points, spin-polarised): from 19 s (bands at 20 k-points) to 76 s (bands at 228 k-points) on 16 vCPUs (AMD EPYC), summing to 17 min.", "BoltzTraP2, band interpolation and Boltzmann transport, 6 runs (22 atoms): from 6 s (16 bands, 35 irreducible k-points) to 39 s (18 bands, 1,240 irreducible k-points) on 4 vCPUs (AMD EPYC), summing to 79 s.", "Together these used 4.6 vCPU-hours."]}}